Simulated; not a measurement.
{"formula": "BeGeP2", "space_group": "I-42d", "property": "point defect", "of": {"defect": "Al on Ge's site"}, "method": {"name": "HSE06 supercell at one k-point, with the atoms held where r²SCAN left them after a search in PBEsol, and corrected for its size", "program": "VASP 6.6.1, with our DFT code for the band gap and the permittivities, and pydefect 0.10.1 for the correction", "known_error": "Only two deep acceptors' levels were checked, which were 0.06 and 0.13 eV deeper than measured."}, "notes": ["Charges from +1 to −1 were calculated, in a supercell of 48 atoms whose images lie 9.7 Å apart. There, at one mean-value k-point, away from Γ, VASP relaxed six defect structures with PBEsol, and then, with r²SCAN, the best at each charge that the defect held. A relaxation stops, often at its first step in the second functional, once it is predicted to gain under 4 meV more in the first or 8 meV in the second, and that gain is counted. One that runs out of steps may have up to 50 meV left. The size correction (after Kumagai and Oba) uses a static permittivity of 10.6 to 10.9 by axis.", "Only the nearest neighbours are listed, so longer bonds may be left out.", "A shallow level's depth isn't the hybrid's own, since the model takes its mass and permittivity from the study in r²SCAN.", "The remaining notes are on the crystal's structure and ground state.", "The gap in r²SCAN is typically 20 to 30% too narrow, by our tests."], "structure": {"cell": {"a": 5.185, "c": 10.399}, "sites": [["Be", "4a", 0, 0, 0], ["Ge", "4b", 0, 0, 0.5], ["P", "8d", 0.2245, 0.25, 0.125]], "relaxed_in": "r²SCAN", "starting_structure": "a calculated one from the Materials Project"}, "values": {"host_band_gap_eV": 1.62, "stable_charges": [0, -1], "transition_levels": [{"charges": "0/-1", "above_valence_band_eV": 0.06, "below_conduction_band_eV": 1.56, "kind": "shallow acceptor"}]}, "ground_state": {"method": "r²SCAN", "program": "our DFT code", "energy_above_hull_meV_per_atom": 0, "magnetic_order": "none"}, "notes_on_the_results": {"notes": ["VASP then ran HSE06 on two of the defect's structures and on the perfect cell, with the atoms held. Those are the states that were stable in r²SCAN or might become so, and the hybrid hasn't tested any other charge. The valence-band top is the perfect cell's highest level, moved by r²SCAN's step from its k-point to the true top, and the gap of 1.6 eV is HSE06's by our DFT code.", "As the Fermi level rises through the gap, the defect's charge goes from 0 to −1. (0/−1) is shallow: no deeper state of its hole was found, and a hydrogen-like model with a calculated band mass of 0.46 free-electron masses binds it by roughly 0.055 eV. No positive state was found to be stable in the gap.", "Counting from the valence-band top, the study from r²SCAN's energies, in the same gap, has (0/−1) shallow, about 0.055 eV from the valence-band top by a hydrogen-like model.", "At a charge of −1, it has 4 P at 2.33 Å, where Ge had 4 P at 2.33 Å."]}, "run_times": {"this_property": ["Our DFT code, r²SCAN single point (8 atoms, 75 k-points): 6 s on 4 vCPUs (AMD EPYC).", "Our DFT code, HSE06 single point with band energies (8 atoms, 147 k-points, bands at 1 k-point): 7.2 min on 16 vCPUs (AMD EPYC).", "Our DFT code, r²SCAN single point with band energies (8 atoms, 147 k-points, bands at 4 k-points): 7 s on 4 vCPUs (AMD EPYC).", "Our DFT code, r²SCAN DFPT Γ-point phonons, permittivity and Born charges with their ground state (8 atoms, 147 k-points, further k-points of its own for the field's response): 70 s on 4 vCPUs (Intel Xeon Platinum 8488C).", "pydefect, finite-size charge corrections, 6 runs: 2 to 3 s each on 4 vCPUs (AMD EPYC), summing to 16 s.", "Its runs, timed or not, include those on the perfect crystal, and the semilocal search for the defect's structures."]}}